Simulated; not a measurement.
{"formula": "AgBS2O8", "space_group": "P4/ncc", "property": "electronic permittivity and Born charges", "method": {"name": "HSE06 perturbation theory, with the ions held, on the structure from r²SCAN", "program": "dft", "known_error": "In our tests of HSE06 on 19 crystals without moments, the electronic permittivity was typically 2% from the measured one, and at worst 35% too low."}, "notes": ["The indices and the reflectance, at normal incidence, hold well below the gap and above the vibrations, and the polarisability is by Clausius and Mossotti's relation. A single permittivity is a mean over directions, and the single index and the reflectance follow from the mean electronic permittivity. The principal indices are listed lowest first, and the birefringence is their spread.", "Tensors have x along a and y in the plane of a and b, and a Born tensor is that of the atom at its site's listed position, with a row for each direction of the field. An element's sites are numbered in the structure's order.", "The structure's stability wasn't tested in HSE06.", "The remaining notes are on the crystal's structure and ground state.", "r²SCAN puts Cu's and Ag's filled d levels too high, so such a compound's gap is typically 0.8 to 1.5 eV too narrow, and can close."], "values": {"electronic_permittivity": 2.69, "refractive_index": 1.64, "principal_refractive_indices": [1.639, 1.639, 1.64], "birefringence": 0.001, "reflectance_below_the_gap": 0.059, "electronic_polarisability_Å3_per_formula_unit": 11.8, "electronic_permittivity_tensor": [[2.69, 0, 0], [0, 2.69, 0], [0, 0, 2.69]], "born_charges_e": [{"site": "Ag", "mean": 1.54, "tensor": [[1.56, 0, 0], [0, 1.56, 0], [0, 0, 1.5]]}, {"site": "B", "mean": 2.65, "tensor": [[2.41, -0.62, 0], [0.62, 2.41, 0], [0, 0, 3.12]]}, {"site": "S", "mean": 3.71, "tensor": [[3.75, -0.2, 0.34], [-0.2, 3.75, 0.34], [-0.31, -0.31, 3.62]]}, {"site": "O1", "mean": -1.3, "tensor": [[-1.89, -0.27, -0.38], [-0.18, -0.95, -0.1], [-0.2, -0.02, -1.07]]}, {"site": "O2", "mean": -1.6, "tensor": [[-1.42, -0.34, -0.57], [-0.55, -1.48, -0.65], [-0.63, -0.84, -1.9]]}]}, "structure": {"origin_choice": 2, "cell": {"a": 8.68, "c": 7.298}, "sites": [["Ag", "4c", 0.25, 0.25, 0.0749], ["B", "4b", 0.75, 0.25, 0], ["S", "8f", 0.0875, 0.9125, 0.25], ["O", "16g", 0.0616, 0.115, 0.8277], ["O", "16g", 0.1122, 0.7176, 0.8908]], "relaxed_in": "r²SCAN", "starting_structure": "a calculated one from the Open Quantum Materials Database"}, "ground_state": {"method": "r²SCAN", "program": "dft", "energy_above_hull_meV_per_atom": 0, "magnetic_order": "none"}, "run_times": {"this_property": ["HSE06 single point (48 atoms, 4 k-points): 11 s on 16 vCPUs (AMD EPYC).", "HSE06 DFPT permittivity and Born charges with their ground state (48 atoms, 4 k-points, further k-points of its own for the field's response): 85 s on 16 vCPUs (Intel Xeon).", "Together these used 26 vCPU-minutes."]}}